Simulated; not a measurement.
{"formula": "Sc3NiPt2", "space_group": "P-3m1", "property": "plasma frequency and Fermi velocity", "method": {"name": "r²SCAN", "program": "The DFT code and BoltzTraP2 26.3.1", "known_error": "In our tests on 28 metals, its plasma frequencies missed the measured ones by 13% in the median and were mostly too high, most of all in the magnets Fe and FeSn, at 1.7 and 2.6 times the measured."}, "notes": ["BoltzTraP2 interpolated the bands from 13742 irreducible k-points. The sums over the Fermi surface are at 300 K, without spin–orbit coupling. The plasma frequency is Drude's, unscreened. All electrons are taken to have one mean free path λ, which isn't calculated. Correlations that make electrons heavier are left out."], "values": {"plasma_frequency_eV": 5.47, "rms_fermi_velocity_1e5_m_per_s": 5.8, "resistivity_times_mean_free_path_1e-16_ohm_m2": 9.92, "lowest_plasma_frequency_eV": 5.4, "highest_plasma_frequency_eV": 5.51, "resistivity_times_mean_free_path_along_best_axis_1e-16_ohm_m2": 9.77, "resistivity_times_mean_free_path_along_worst_axis_1e-16_ohm_m2": 10.2}, "structure": {"cell": {"a": 4.585, "c": 11.252}, "sites": [["Sc", "2c", 0, 0, 0.2458], ["Sc", "2d", "1/3", "2/3", 0.0817], ["Sc", "2d", "1/3", "2/3", 0.5867], ["Ni", "2d", "1/3", "2/3", 0.8314], ["Pt", "1a", 0, 0, 0], ["Pt", "1b", 0, 0, 0.5], ["Pt", "2d", "1/3", "2/3", 0.3262]], "relaxed_in": "r²SCAN", "starting_structure": "a calculated one from the Alexandria database"}, "ground_state": {"method": "r²SCAN", "program": "dft", "energy_above_hull_meV_per_atom": 5, "magnetic_order": "none"}, "notes_on_the_results": {"notes": ["The plasma frequency is 5.51 eV in the ab plane and 5.40 along c, with a root mean square of 5.47. On their own k-mesh, these sums have 0.58 states per eV and atom at the Fermi level.", "The resistivity times λ is 9.77 × 10⁻¹⁶ Ω m² in the ab plane and 10.2 along c, with a harmonic mean of 9.92."]}, "run_times": {"this_property": ["r²SCAN single point with band energies (12 atoms, 243 k-points, bands at 50 k-points): 21 s on 4 vCPUs (AMD EPYC).", "r²SCAN single point with band energies, 33 runs (12 atoms, 243 k-points): from 11 s (bands at 119 k-points) to 46 s (bands at 982 k-points) on 16 vCPUs, summing to 16 min.", "BoltzTraP2, band interpolation and Boltzmann transport, 5 runs (12 atoms, 7 bands): from 5 s (50 irreducible k-points) to 33 s (2,234 irreducible k-points) on 4 vCPUs, summing to 61 s.", "BoltzTraP2, band interpolation and Boltzmann transport, 2 runs (12 atoms, 7 bands): 4.0 min (6,341 irreducible k-points) and 20 min (13,742 irreducible k-points) on 32 vCPUs (AMD EPYC).", "Together these used 17 vCPU-hours."]}}